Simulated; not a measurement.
{"formula": "AgNi2AsO6", "space_group": "R3", "property": "relaxed structure and formation energy", "method": {"name": "r²SCAN+U (U = 2.4 eV on Ni)", "program": "dft", "known_error": "On oxides and halides with a U in our tests, it missed measured formation enthalpies by 0.03 eV per atom and volumes by 1% on average. Its competing phases and elements may have used any of our builds. Put on one zero, their energies agreed within 0.13 meV per atom in nine of ten, but about one magnetic run in fifty ended in another state."}, "notes": ["A learned potential took the relaxation's first steps, and DFT finished it. No distortion of lower symmetry was looked for, except any that an order of spins or orbitals brings, so the crystal may be unstable against one.", "The hull is built from a list of measured and predicted phases of these elements, in the same method. Most of those were relaxed by a learned potential and then loosely by DFT, which in a few left the potential's cell as it was.", "The energies of the metals with a U, and of O₂, F₂ and Cl₂, each have a shift that is fitted to measured formation enthalpies.", "A label such as Ni1 counts that element's sites, in the structure's order.", "The formation energy is relative to fcc Ag, Ni's fitted energy, black As (not its usual form) and O₂'s fitted energy.", "Our list of phases has no other structure of this formula, so none was compared.", "Its gap is called direct or indirect in the zone of the magnetic cell, which is twice as large as the crystal's primitive cell and folds its bands.", "r²SCAN+U can choose the wrong magnetic order, or give one to a crystal that really has none."], "caution": "Some of these results are doubtful; see the notes after them.", "structure": {"cell": {"a": 5.074, "c": 13.908}, "sites": [["Ag", "3a", 0, 0, 0], ["Ni", "3a", 0, 0, 0.2007], ["Ni", "3a", 0, 0, 0.7111], ["As", "3a", 0, 0, 0.5095], ["O", "9b", 0.0278, 0.346, 0.1141], ["O", "9b", 0.0615, 0.687, 0.2658]], "relaxed_in": "r²SCAN+U (U = 2.4 eV on Ni)", "before_relaxation": {"source": "a calculated one from the Alexandria database", "space_group": "R3", "cell": {"a": 5.16, "c": 14.048}, "sites": [["Ag", "3a", 0, 0, 0], ["Ni", "3a", 0, 0, 0.2018], ["Ni", "3a", 0, 0, 0.7127], ["As", "3a", 0, 0, 0.5105], ["O", "9b", 0.0262, 0.3451, 0.1146], ["O", "9b", 0.0642, 0.6879, 0.2672]]}}, "values": {"formation_energy_eV_per_atom": -0.987, "energy_above_hull_meV_per_atom": 107, "band_gap_eV": 0.46, "gap_is_direct": false, "least_direct_gap_eV": 0.48, "density_g_per_cm3": 6.36, "volume_Å3_per_atom": 10.34, "magnetic_order": "antiferromagnetic", "kind_of_order_is_decided_in_this_method": true, "net_moment_μB_per_formula_unit": 0.0, "dimensions_of_bonding": 3, "is_polar": true, "nearest_neighbours_Å": {"As–O": 1.81, "Ni–O": 1.98, "Ag–O": 2.13}, "neighbours": {"Ag": "6 O (3 at 2.13 and 3 at 2.32 Å) [AgO₆ octahedron, angles 78 to 102°]", "Ni1": "6 O (3 at 1.98 and 3 at 2.08 Å) [NiO₆ octahedron, angles 77 to 101°]", "Ni2": "6 O (3 at 2.05 and 3 at 2.12 Å) [NiO₆ octahedron, angles 72 to 99°]", "As": "6 O (3 at 1.81 and 3 at 1.90 Å) [AsO₆ octahedron, angles 82 to 99°]", "O1": "1 As at 1.81 Å, 2 Ni at 2.05 and 2.08 Å and 1 Ag at 2.32 Å", "O2": "1 As at 1.90 Å, 2 Ni at 1.98 and 2.12 Å and 1 Ag at 2.13 Å"}, "shortest_distances_of_other_pairs_Å": {"Ag–Ni": 2.79, "Ni–Ni": 3.65}, "lowest_mixture_of_other_formulas": [{"formula": "Ni3(AsO4)2", "space_group": "Cmce", "share_of_atoms": 0.65, "formation_energy_eV_per_atom": -1.414, "structure_is_from": "the Materials Project"}, {"formula": "AgNiO2", "space_group": "P6_3/mmc", "share_of_atoms": 0.2, "formation_energy_eV_per_atom": -0.76, "structure_is_from": "the Materials Project"}, {"formula": "AgO", "space_group": "P2_1/c", "share_of_atoms": 0.1, "formation_energy_eV_per_atom": -0.23, "structure_is_from": "the Materials Project"}, {"formula": "O2", "share_of_atoms": 0.05}], "energy_above_that_mixture_meV_per_atom": 107}, "notes_on_the_results": {"notes": ["Through its 6 O, Ag shares a face with 1 Ni, edges with 3 Ni, and corners with 3 Ni and 6 As. Through its 6 O, Ni1 shares a face with 1 Ag, edges with 3 As, and corners with 3 Ag and 6 Ni (Ni–O–Ni 125 to 138°). Through its 6 O, Ni2 shares a face with 1 As, edges with 3 Ag, and corners with 6 Ni (Ni–O–Ni 125 to 138°) and 3 As. Through its 6 O, As shares a face with 1 Ni, edges with 3 Ni, and corners with 6 Ag and 3 Ni.", "Occupations of the d shells' natural orbitals, out of 1 for each spin, with U = 2.4 eV on Ni: Ni1, majority 1.00, 0.99 × 2, 0.96 × 2 and minority 0.99 × 3, 0.18 × 2; Ni2, majority 1.00 × 3, 0.99 × 2 and minority 0.99 × 3, 0.15 × 2.", "The electrons with a U may settle in several states, and this is the lowest that a search found in this cell.", "The crystal has moments on Ag, which has no U, and in our tests on such compounds the gap in r²SCAN+U was typically a third of HSE06's."]}, "run_times": {"relaxation_and_ground_state": ["The learned potential PET-OMat, first guess at the structure, which DFT may not use (10 atoms): 12 s on 4 vCPUs (AMD EPYC).", "r²SCAN+U single point, 14 runs: from 20 s (10 atoms, 5×5×5 k-mesh, spin-polarised, light settings) to 45 s (20 atoms, 64 k-points, spin-polarised, light settings) on 4 vCPUs (Intel Xeon), summing to 6.7 min.", "r²SCAN+U single point, 12 runs (spin-polarised): from 7 s (20 atoms, 64 k-points, light settings) to 23 s (10 atoms, 432 k-points) on 16 vCPUs, summing to 3.6 min.", "r²SCAN+U search for the lowest filling of the orbitals, 2 runs (spin-polarised, light settings): 30 s (20 atoms, 16 k-points) and 85 s (10 atoms, 3×3×3 k-mesh) on 4 vCPUs (Intel Xeon).", "r²SCAN+U relaxation, 3 runs (spin-polarised, 6 steps): from 9 s (10 atoms, 6×6×6 k-mesh) to 30 s (20 atoms, 108 k-points) on 16 vCPUs, summing to 58 s.", "r²SCAN+U single point with band energies, 3 runs (20 atoms, 256 k-points, spin-polarised): from 12 s (bands at 19 k-points) to 39 s (bands at 39 k-points) on 16 vCPUs, summing to 76 s.", "Together these used 2.1 vCPU-hours."]}}